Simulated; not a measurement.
{"material": "amorphous Al₅₉La₄₁ oxide", "nominal_atomic_percent": {"Al": 23.6, "La": 16.4, "O": 60.0}, "how_its_cells_were_made": "The learned potential PET-MAD-S 1.6 cooled 6 melts of about 100 atoms (starting temperature 3500 to 3800 K) at 76 to 83 K/ps, with its pressure corrected to DFT's, to 45% of their starting temperature, and then to 300 K in a few ps. VASP, in r²SCAN+rVV10 without spin, then relaxed each glass's atoms and volume at 0 K. Springs kept the hot anions from pairing. So fast a quench leaves more disorder than a real glass has, and the composition may really crystallise or unmix.", "cell": "Number 4 of 6. One cell's values scatter about the glass's.", "atoms_in_the_cell": {"Al": 23, "La": 17, "O": 60}, "structure": {"method": "A learned potential's quench, last relaxed in r²SCAN+rVV10 by our DFT code.", "cubic_cell_side_angstrom": 11.269, "positions_angstrom": {"Al": [[2.02, 7.19, 8.84], [0.02, 6.08, 6.26], [7.12, 7.35, 0.66], [9.42, 3.34, 6.7], [8.03, 6.25, 9.46], [7.57, 10.66, 10.01], [2.51, 2.61, 8.02], [6.96, 2.79, 4.82], [7.84, 10.9, 4.54], [2.65, 5.66, 6.68], [0.97, 10.97, 0.75], [10.84, 10.53, 3.25], [6.22, 5.23, 3.1], [4.75, 1.06, 9.95], [5.14, 7.28, 5.13], [6.73, 10.05, 1.84], [2.38, 0.47, 3.55], [2.24, 6.74, 0.27], [9.32, 0.37, 0.4], [3.31, 9.65, 5.54], [0.22, 5.33, 1.89], [10.82, 0.45, 5.6], [0.39, 8.98, 6.65]], "La": [[3.05, 3.92, 4.24], [1.96, 3.01, 0.55], [5.04, 8.32, 8.76], [5.3, 0.62, 6.42], [8.97, 7.51, 3.33], [5.1, 4.91, 11.25], [10.96, 4.88, 9.42], [5.38, 1.99, 2.16], [10.61, 8.3, 10.95], [8.21, 8.33, 7.17], [7.57, 2.86, 9.69], [2.3, 10.63, 8.87], [3.8, 9.46, 0.91], [10.9, 1.27, 8.75], [5.77, 4.87, 7.02], [8.76, 4.01, 1.41], [1.8, 7.57, 3.51]], "O": [[7.19, 9.31, 9.03], [1.3, 9.6, 11.03], [5.29, 11.0, 2.01], [3.21, 7.41, 1.65], [5.25, 2.84, 5.32], [1.35, 3.18, 9.26], [6.47, 6.53, 4.24], [7.28, 3.83, 3.47], [4.05, 8.47, 4.48], [3.99, 1.61, 8.43], [2.84, 5.08, 0.0], [3.49, 6.63, 7.92], [2.91, 3.89, 6.87], [1.65, 9.12, 5.45], [2.95, 1.97, 2.84], [3.96, 9.97, 7.16], [7.23, 10.46, 6.11], [10.3, 1.92, 6.25], [9.42, 7.32, 9.23], [9.58, 3.09, 8.47], [1.48, 5.91, 5.25], [4.21, 2.1, 11.27], [9.25, 2.05, 0.15], [3.53, 11.26, 4.8], [5.74, 4.12, 9.15], [10.53, 7.7, 6.13], [0.7, 0.37, 4.2], [4.1, 5.84, 5.46], [1.09, 6.01, 7.7], [9.38, 10.93, 10.01], [10.58, 11.02, 1.51], [10.85, 10.52, 6.91], [11.1, 4.3, 0.52], [6.06, 8.66, 1.03], [7.63, 9.68, 3.28], [4.24, 10.62, 10.1], [1.05, 0.96, 10.85], [1.58, 1.16, 7.52], [7.03, 1.15, 4.19], [3.22, 7.78, 10.23], [5.91, 7.71, 6.65], [2.0, 10.69, 2.16], [6.68, 3.21, 0.59], [7.69, 3.2, 6.36], [8.65, 4.92, 10.42], [10.02, 5.57, 2.82], [6.59, 6.82, 10.34], [9.6, 11.06, 4.43], [6.49, 0.74, 9.54], [7.59, 6.05, 7.81], [0.96, 6.73, 10.18], [1.56, 4.56, 2.65], [6.95, 5.9, 1.63], [7.72, 10.86, 0.58], [1.25, 8.66, 8.17], [10.93, 8.81, 3.24], [0.72, 6.92, 1.37], [4.74, 4.43, 2.61], [8.75, 7.86, 1.04], [10.15, 4.85, 6.42]]}}, "density": {"method": "The volume that VASP's r²SCAN+rVV10 gave after the learned potential's quench.", "known_error": "It was 4% from the measured density (root mean square) in 45 oxide glasses and dense films.", "g_per_cm3": 4.57}, "thermal_conductivity": {"method": "Calculated by the harmonic theory of Allen and Feldman, in r²SCAN+rVV10 without spin, by our plane-wave PAW DFT code. That relaxed the cell's atoms again at its volume, to 0.003 eV/Å, and found its force constants by perturbation theory, at 500 eV and Γ. They were interpolated to 4×4×4 wavevectors, with the long-ranged forces of the Born charges. A mode's diffusivity sums its couplings to the others by the heat flux, and we gave that sum's delta function a Gaussian's standard deviation of 1.1 meV, which is four spacings of the lower half of the modes. The modes have Bose–Einstein statistics, and the structure is frozen at every temperature. Anharmonicity, the long free paths of sound waves, any electrons' heat and a film's interfaces are left out.", "known_error": "It usually reads low, and it failed its check on films. For about 55 bulk oxide glasses at room temperature, it gave a median 0.8 of the measured value, and 0.65 to 1.1 for eight in ten. About a quarter of those were measured as diffusivities, which we multiplied by our own heat capacities. For 19 oxide and nitride films the median was 0.8 too, but that range was 0.5 to 1.6, and it predicted the changes between one laboratory's films no better than assuming none. In–Zn and In–Ga–Zn oxides read 0.45 to 0.75, and no oxide of Hf or Zr could be checked. Other temperatures are nearly unchecked, and the cold values can be much lower still, as Si₃N₄'s was at 100 K.", "at_300_k_w_per_m_k": 0.782, "along_x_y_and_z_at_300_k_w_per_m_k": [0.787, 0.811, 0.749], "by_temperature_w_per_m_k": {"100 K": 0.383, "150 K": 0.537, "200 K": 0.647, "250 K": 0.726, "300 K": 0.782, "400 K": 0.854, "500 K": 0.895, "600 K": 0.919}}, "dielectric_response": {"method": "Perturbation theory in r²SCAN+rVV10 by our DFT code, on a shifted 2×2×2 mesh, with the ions' part from the harmonic modes at Γ. One soft mode can dominate that part in a cell.", "known_error": "These weren't themselves checked against measurements. In 356 oxide cells both constants were a median 2% above those of a method in VASP, whose static constant erred by about 25% against measured oxides. That one was 1.6 to 1.8 times too high for five of nine films with much La or Zr, and only 0.4 to 0.6 of the four highest measured constants, those of Nb₂O₅, SrTa₂O₆, LaLuO₃ and a bismuth borate.", "electronic_dielectric_constant": 3.35, "static_dielectric_constant": 14.5, "mean_born_charges_e": {"Al": 2.64, "La": 3.93, "O": -2.12}}, "run_times": ["r²SCAN+rVV10 relaxation, perturbation theory with a field and Allen–Feldman sums in our DFT code (100 atoms): 534 s on 16 vCPUs (AMD EPYC)."]}